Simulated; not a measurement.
{"formula": "CaGe(PO4)2", "space_group": "C2/m", "property": "orbital make-up of the electronic states", "method": {"name": "r²SCAN, with Löwdin's projections of the states", "program": "our DFT code", "known_error": "In our tests on 61 crystals, our DFT code and VASP agreed within 0.05 eV on a centre and 1 point on a share nine times in ten, but another choice of orbitals often changes a share by 10 to 60% of itself, and typically moves a centre by 0.1 eV, or by 0.3 for an early metal's d and 0.7 for a metal's p."}, "notes": ["Our DFT code projects the states on free atoms' orbitals, made orthogonal by Löwdin's method, and our own script averages over energy, so counts and shares are approximate.", "A shell's centre is the mean energy of the middle 80% of its filled states, over all its element's atoms, and its marks are the means around their 10% and 90% points. Its count includes its share of the bonds, so a formally empty shell has one too.", "What a shell has below the lowest energy that is counted, as in the 2s bands of N, O and F, is left out, so its count can be short.", "Energies are from the valence-band top, and states are counted down to −12 eV, or −17 for Ge 4s. A shell may have gaps between its marks, so its centre is a mean and needn't be a level. Weight in a distant band can pull a mark far out, and the centre too.", "The shares of the highest filled and the lowest empty state are means over any states that are degenerate with them. Those within 0.3 eV can differ, since a flatter band nearby can outweigh that state.", "The rest of the states lies in shells that aren't named, such as most elements' outer s, or in no orbital, as between the atoms. At the lowest empty state it is so large that the named shells are a poor description. Most metals' empty p shells aren't projected on, so their neighbours' counts and shares take in part of that weight.", "The empty d shell of Ca is projected on for the shares, and not for the counts.", "The d shell of Ca is wide enough to take in part of the neighbours' states, so its weight in the filled states can be too high.", "The remaining notes are on the crystal's structure and ground state.", "A measured crystal that otherwise matches it is reported with a distortion to a lower symmetry, which the calculated one lacks.", "The gap in r²SCAN is typically 20 to 30% too narrow, by our tests."], "values": {"filled_shells": {"Ge 4s": {"electrons_per_atom": 0.6, "centre_eV": -9.78, "lower_mark_eV": -11.0, "upper_mark_eV": -5.0}, "Ge 4p": {"electrons_per_atom": 1.0, "centre_eV": -6.78, "lower_mark_eV": -8.9, "upper_mark_eV": -3.3}, "P 3p": {"electrons_per_atom": 1.1, "centre_eV": -5.35, "lower_mark_eV": -8.0, "upper_mark_eV": -2.6}, "O 2p": {"electrons_per_atom": 5.1, "centre_eV": -3.05, "lower_mark_eV": -7.2, "upper_mark_eV": -0.8}}, "shares_within_0.3_eV_of_the_valence_band_top_percent": {"O 2p": 98, "P 3p": 1, "the rest": 1}, "shares_within_0.3_eV_of_the_conduction_band_bottom_percent": {"Ge 4s": 41, "O 2p": 18, "P 3p": 9, "Ca 3d": 4, "the rest": 28}, "shares_of_the_highest_filled_state_percent": {"O 2p": 98, "the rest": 1}, "shares_of_the_lowest_empty_state_percent": {"Ge 4s": 32, "O 2p": 15, "P 3p": 2, "Ca 3d": 1, "the rest": 51}}, "structure": {"cell": {"a": 7.742, "b": 5.112, "c": 6.992, "beta": 92.7}, "sites": [["Ca", "2a", 0, 0, 0], ["Ge", "2c", 0, 0, 0.5], ["P", "4i", 0.3635, 0, 0.7167], ["O", "4i", 0.2338, 0, 0.5452], ["O", "4i", 0.2937, 0, 0.913], ["O", "8j", 0.0208, 0.2514, 0.3021]], "relaxed_in": "r²SCAN", "starting_structure": "a calculated one from the Open Quantum Materials Database"}, "ground_state": {"method": "r²SCAN", "program": "our DFT code", "energy_above_hull_meV_per_atom": 0, "magnetic_order": "none"}, "run_times": {"this_property": ["Our DFT code, r²SCAN single point with density of states, 2 runs (12 atoms, 144 k-points, 1,352-point k-mesh for the density of states): 18 to 19 s each on 16 vCPUs (AMD EPYC).", "Of these, the runs added for the analysis of the shells (methods run: r²SCAN) used 4.8 vCPU-minutes.", "Of these, the runs added for the analysis of the band edges (methods run: r²SCAN) used 5.1 vCPU-minutes.", "A calculation may also rest on runs that weren't added for it."]}}